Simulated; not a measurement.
{"formula": "Cd5MnCl12", "space_group": "C2/m", "property": "relaxed structure and formation energy", "method": {"name": "r²SCAN+U+rVV10 (U = 1.7 eV on Mn)", "program": "dft", "known_error": "On oxides and halides with a U in our tests, it missed measured formation enthalpies by 0.03 eV per atom and volumes by 2% on average. Its competing phases and elements may have used any of our builds. Put on one zero, their energies agreed within 0.13 meV per atom in nine of ten, but about one magnetic run in fifty ended in another state."}, "notes": ["A learned potential took the relaxation's first steps, and DFT finished it. No distortion of lower symmetry was looked for, except any that an order of spins or orbitals brings, so the crystal may be unstable against one.", "The hull is built from a list of measured and predicted phases of these elements, in the same method. Most of those were relaxed by a learned potential and then loosely by DFT, which in a few left the potential's cell as it was.", "The energies of the metals with a U, and of O₂, F₂ and Cl₂, each have a shift that is fitted to measured formation enthalpies.", "A label such as Cd1 counts that element's sites, in the structure's order.", "The formation energy is relative to hcp Cd, Mn's fitted energy and Cl₂'s fitted energy.", "Our list of phases has no other structure of this formula, so none was compared.", "In our tests on five chlorides and bromides, the gap in r²SCAN with a U was up to 1.5 eV too narrow.", "r²SCAN+U+rVV10 can choose the wrong magnetic order, or give one to a crystal that really has none."], "caution": "Some of these results are doubtful; see the notes after them.", "structure": {"cell": {"a": 6.596, "b": 11.425, "c": 11.841, "beta": 79.29}, "sites": [["Cd", "2a", 0, 0, 0], ["Cd", "4g", 0, 0.3333, 0], ["Cd", "4h", 0, 0.1667, 0.5], ["Mn", "2d", 0, 0.5, 0.5], ["Cl", "4i", 0.1359, 0, 0.6212], ["Cl", "4i", 0.2916, 0, 0.1245], ["Cl", "8j", 0.1215, 0.3381, 0.6212], ["Cl", "8j", 0.208, 0.1668, 0.8754]], "relaxed_in": "r²SCAN+U+rVV10 (U = 1.7 eV on Mn)", "before_relaxation": {"source": "a calculated one from the Alexandria database", "space_group": "C2/m", "cell": {"a": 6.7, "b": 11.633, "c": 12.851, "beta": 90.02}, "sites": [["Cd", "2a", 0, 0, 0], ["Cd", "4g", 0, 0.3333, 0], ["Cd", "4h", 0, 0.1668, 0.5], ["Mn", "2d", 0, 0.5, 0.5], ["Cl", "4i", 0.1799, 0, 0.6092], ["Cl", "4i", 0.3336, 0, 0.1133], ["Cl", "8j", 0.1602, 0.3397, 0.6094], ["Cl", "8j", 0.1663, 0.1667, 0.8865]]}}, "values": {"formation_energy_eV_per_atom": -1.399, "energy_above_hull_meV_per_atom": 2, "band_gap_eV": 3.63, "density_g_per_cm3": 3.95, "volume_Å3_per_atom": 24.35, "magnetic_order": "ferromagnetic", "kind_of_order_is_decided_in_this_method": false, "net_moment_μB_per_formula_unit": 5.0, "dimensions_of_bonding": 2, "is_polar": false, "nearest_neighbours_Å": {"Mn–Cl": 2.56, "Cd–Cl": 2.63}, "neighbours": {"Cd1, Cd2 and Cd3": "6 Cl at 2.63 to 2.64 Å [CdCl₆ octahedron, angles 84 to 94°]", "Mn": "6 Cl at 2.56 Å [MnCl₆ octahedron]", "Cl1 and Cl3": "1 Mn at 2.56 Å and 2 Cd at 2.64 Å", "Cl2 and Cl4": "3 Cd at 2.63 Å"}, "shortest_distances_of_other_pairs_Å": {"Cd–Cd": 3.81, "Cd–Mn": 3.81}, "lowest_mixture_of_other_formulas": [{"formula": "CdCl2", "space_group": "R-3m", "share_of_atoms": 0.833, "formation_energy_eV_per_atom": -1.354, "structure_is_from": "the Materials Project"}, {"formula": "MnCl2", "space_group": "R-3m", "share_of_atoms": 0.167, "formation_energy_eV_per_atom": -1.635, "structure_is_from": "the Materials Project"}], "energy_above_that_mixture_meV_per_atom": 2}, "notes_on_the_results": {"notes": ["Another state ties with parallel spins, which are shown by convention.", "The lowest orders that were compared lie within 1 meV per magnetic atom of each other, so in this method the crystal would order only below about 10 K, if at all, unless other pairs of spins couple more strongly.", "Through their 6 Cl, Cd1 and Cd2 each share edges with 6 Cd. Through its 6 Cl, Cd3 shares edges with 3 Cd and 3 Mn. Through its 6 Cl, Mn shares edges with 6 Cd.", "The strongest bonds, judged by their lengths, form layers, and the shortest contact between those is Cl–Cl at 3.67 Å.", "The magnetic order is undecided, since the lowest states are too close to rank with confidence.", "Occupations of the d shells' natural orbitals, out of 1 for each spin, with U = 1.7 eV on Mn: Mn, majority 1.00 × 5 and minority 0.09 × 2, 0.02 × 3.", "Whether the band gap is direct is left open, since the calculated cell is nearly 3 copies of a smaller one, whose bands it folds together."]}, "run_times": {"relaxation_and_ground_state": ["The learned potential PET-OMat, first guess at the structure, which DFT may not use (18 atoms): 8 s on 4 vCPUs (AMD EPYC).", "r²SCAN+U+rVV10 single point (18 atoms, 16 k-points, spin-polarised): 28 s on 4 vCPUs (Intel Xeon).", "r²SCAN+U+rVV10 single point, 15 runs (spin-polarised, light settings): from 5 s (18 atoms, 24 k-points) to 1.8 min (36 atoms, 54 k-points) on 16 vCPUs, summing to 5.2 min.", "r²SCAN+U+rVV10 relaxation, 6 runs (spin-polarised): from 12 s (18 atoms, 108 k-points, 2 steps) to 58 s (36 atoms, 48 k-points, 2 steps) on 16 vCPUs, summing to 3.4 min.", "r²SCAN+U+rVV10 single point with band energies, 2 runs (18 atoms, 96 k-points, spin-polarised): 20 s (bands at 80 k-points) and 35 s (bands at 21 k-points) on 16 vCPUs.", "Together these used 2.6 vCPU-hours."]}}